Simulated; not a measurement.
{"formula": "VRuPt2", "space_group": "P4/mmm", "property": "plasma frequency and Fermi velocity", "method": {"name": "r²SCAN", "program": "The DFT code and BoltzTraP2 26.3.1", "known_error": "In our tests on 28 metals, its plasma frequencies missed the measured ones by 13% in the median and were mostly too high, most of all in the magnets Fe and FeSn, at 1.7 and 2.6 times the measured."}, "notes": ["BoltzTraP2 interpolated the bands from 322 irreducible k-points. The sums over the Fermi surface are at 300 K, without spin–orbit coupling. The plasma frequency is Drude's, unscreened. All electrons are taken to have one mean free path λ, which isn't calculated. Correlations that make electrons heavier are left out.", "These are the figures of the magnetic order that is given, and can change much with that order.", "The remaining notes are on the crystal's structure and ground state.", "r²SCAN can give a metal moments that are too large, or that the real one lacks, and can choose the wrong order."], "structure": {"cell": {"a": 3.794, "c": 3.955}, "sites": [["V", "1a", 0, 0, 0], ["Ru", "1c", 0.5, 0.5, 0], ["Pt", "2e", 0, 0.5, 0.5]], "relaxed_in": "r²SCAN", "starting_structure": "a calculated one from the Alexandria database"}, "values": {"plasma_frequency_eV": 5.84, "rms_fermi_velocity_1e5_m_per_s": 5.2, "resistivity_times_mean_free_path_1e-16_ohm_m2": 7.89, "lowest_plasma_frequency_eV": 5.77, "highest_plasma_frequency_eV": 5.98, "resistivity_times_mean_free_path_along_best_axis_1e-16_ohm_m2": 7.48, "resistivity_times_mean_free_path_along_worst_axis_1e-16_ohm_m2": 8.12, "spin_polarisation_of_current_percent": 27}, "ground_state": {"method": "r²SCAN", "program": "dft", "energy_above_hull_meV_per_atom": 28, "magnetic_order": "ferrimagnetic"}, "notes_on_the_results": {"notes": ["The plasma frequency is 5.77 eV in the ab plane and 5.98 along c, with a root mean square of 5.84.", "The resistivity times λ is 8.12 × 10⁻¹⁶ Ω m² in the ab plane and 7.48 along c, with a harmonic mean of 7.89.", "The mean plasma frequency is 4.64 eV for the majority spin and 3.54 eV for the minority spin, which add in squares. In these sums the two spins have 0.43 and 0.25 states per eV and atom, with root-mean-square velocities of 5.22 and 5.17 × 10⁵ m/s. With one relaxation time, the current's spin polarisation is 27%, in favour of the majority spin."]}, "run_times": {"this_property": ["r²SCAN single point with band energies (4 atoms, 3,564 k-points, bands at 128 k-points, spin-polarised): 27 s on 4 vCPUs (AMD EPYC).", "r²SCAN single point with band energies, 2 runs (4 atoms, 3,564 k-points, spin-polarised): 13 s (bands at 322 k-points) and 19 s (bands at 320 k-points) on 16 vCPUs (AMD EPYC).", "BoltzTraP2, band interpolation and Boltzmann transport, 2 runs (4 atoms, 15 bands): 17 s (128 irreducible k-points) and 18 s (322 irreducible k-points) on 4 vCPUs (AMD EPYC).", "Together these used 13 vCPU-minutes."]}}